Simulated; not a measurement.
{"reaction": "SiMe3Cl + HF → SiMe3F + HCl", "what": "Exchange of Cl in chlorotrimethylsilane with HF, in the gas", "ligands": {"Me": "methyl"}, "about": "Each species is calculated as one uncharged molecule in vacuum, in its lowest form found, whatever its form in a real solid, liquid or vapour. Molecules are chosen to fill series, and some have never been made.", "series": ["Exchange of X in SiMe3X with HF, in the gas", "Exchange of Cl in SiClZ3 with HF, in the gas", "Exchange of Cl in SiMe3Cl with a co-reactant, in the gas"], "method": {"program": "The DFT code, in Gaussian basis sets, with all electrons and scalar relativity (X2C).", "structures": "Shapes, conformers and spins were searched with the learned potential OrbMol-v2. The lowest few of each spin were then relaxed in PBE0-D3(BJ), which also gave the harmonic vibrations. That used x2c-TZVPPall on C and H, and the energies' basis on other atoms.", "energies": "Single points on those structures, each with a search for lower electronic states, in x2c-TZVPPall (quadruple zeta from K on) with added diffuse functions, and with no counterpoise correction. Open shells are unrestricted, and so is a singlet where that lowers it. Each species has the spin that is lowest in ωB97M-V, which is the main method. ωB97M(2) is a double hybrid.", "CCSD(T)": "On restricted Hartree–Fock orbitals, in x2c-TZVPPall, plus MP2's change on going to x2c-QZVPPall with added diffuse functions. Hf to Hg instead have cc-pwCVTZ-PP and cc-pwCVQZ-PP, with core potentials. The valence is correlated, with any shells just under it, and the rest is frozen. It isn't extrapolated to a complete basis.", "thermal_terms": "An ideal gas at 1 bar, of rigid rotors with PBE0-D3(BJ)'s unscaled harmonic vibrations. The entropy of modes under about 100 cm⁻¹ is damped by Grimme's formula. Only one conformer counts, so entropies and free energies of floppy molecules are rough. All the methods share these terms, and the spin–orbit shift.", "charges_and_bond_orders": "Intrinsic charges and spin populations come from the DFT code's own form of intrinsic atomic orbitals, and bond orders are Wiberg–Mayer indices in similar orbitals.", "spin_orbit_coupling": "Only degenerate radicals' first-order lowering is counted, from their PBE0 orbitals, or for a free atom from the DFT code's built-in PBE atom."}, "check_against_measurements": "On 30 measured exchange enthalpies (nearly all the mean, per ligand, of replacing all of a centre's halides, methyls or hydrides with HF or water), ωB97M-V is off by a mean of 5 kJ/mol (11%), and passes the marks that were set beforehand. Its changes between like molecules are 19% off, and 58 of the 58 clear ones have the right sign. The other methods' mean errors are PBE0-D3(BJ) 15% on 32, r²SCAN-D4 10% on 32, ωB97M(2) 9.7%, CCSD(T) 7.6%. Cases that the two ωB97M functionals were probably fitted to don't count for those.", "check_of_the_search": "Of 139 random reactions that were searched again, with 2.5 times the effort and other random starts, 0 of 263 species and 2 of 32 saddles came out over 4 kJ/mol lower. The largest fall in a barrier was 41 kJ/mol (13%). The reaction enthalpies moved by a mean of 0.1 kJ/mol (0.04%). That leaves out 1 whose repeat hadn't ended.", "products_less_reactants": {"enthalpy_at_298_K_kJ_per_mol": {"ωB97M-V": -39.3, "PBE0-D3(BJ)": -31.4, "r²SCAN-D4": -41.3, "ωB97M(2)": -39.0, "CCSD(T)": -40.6}, "agreement": "The 5 values agree on its sign. They span 10 kJ/mol, or 25% of ωB97M-V's.", "its_parts_kJ_per_mol": {"ωB97M-V electronic energy": -34.0, "spin–orbit shift": 0.0, "PBE0-D3(BJ) zero-point energy": -4.6, "heating to 298 K": -0.7}, "PBE0-D3(BJ)_entropy_at_298_K_J_per_mol_K": 3, "ωB97M-V_Gibbs_energy_at_1_bar_kJ_per_mol": {"298 K": -40, "500 K": -41, "700 K": -41}, "D3(BJ)_dispersion's_part_of_PBE0's_value_kJ_per_mol": 5.0}, "barrier": {"path": "One step, in the reactant's spin, in which one molecule of the co-reactant binds to the centre, and passes a hydrogen to the leaving ligand's donor atom. No other mechanism was searched, and one may be faster. Any complex of the two reactants isn't calculated here. Where a Lewis acid meets a base such as NH3 or H2O, the barrier from their complex can be higher by 100 kJ/mol or more.", "search": "It's the lowest found in 16 tries with the learned potential OrbMol-v2, refined in PBE0-D3(BJ). Only the potential's own saddle, which lies close by, was followed downhill to both sides.", "check_against_measurements": "This kind of step is unchecked, as the check had no such case. A check on 9 measured activation energies (of β-hydride elimination from alkyls of B, Al and Ga, and of the decay of SiH4, Si2H6 and GeH4) missed its marks, as only 5 gave a saddle in PBE0. With ωB97M-V added for such saddles, 9 of the same cases give one, and ωB97M-V is off by a mean of 10 kJ/mol (6.3%), and most on Si2H6, whose saddle lies under its products. Its changes between like molecules are 83% off, and too few are clear for a verdict.", "from_the_separate_reactants_to_the_saddle_without_tunnelling": {"enthalpy_at_298_K_kJ_per_mol": {"ωB97M-V": 105.4, "PBE0-D3(BJ)": 105.5, "r²SCAN-D4": 96.0, "ωB97M(2)": 114.5, "CCSD(T)": 119.2}, "agreement": "The 5 values agree on its sign. They span 23 kJ/mol, or 22% of ωB97M-V's.", "its_parts_kJ_per_mol": {"ωB97M-V electronic energy": 108.2, "spin–orbit shift": 0.0, "PBE0-D3(BJ) zero-point energy": 2.6, "heating to 298 K": -5.5}, "PBE0-D3(BJ)_entropy_at_298_K_J_per_mol_K": -134, "ωB97M-V_Gibbs_energy_at_1_bar_kJ_per_mol": {"298 K": 145, "500 K": 174, "700 K": 203}, "D3(BJ)_dispersion's_part_of_PBE0's_value_kJ_per_mol": -5.2}, "saddle_in_PBE0-D3(BJ)": {"imaginary_wavenumber_cm⁻¹": 278, "breaking": [{"bond": "F–H", "length_Å": 1.028, "order": 0.48}, {"bond": "Si–Cl", "length_Å": 2.527, "order": 0.38}], "forming": [{"bond": "Cl–H", "length_Å": 1.678, "order": 0.34}, {"bond": "Si–F", "length_Å": 2.047, "order": 0.27}], "moving_hydrogen's_intrinsic_charge_e": 0.4, "centre's_intrinsic_charge_e": 1.32, "atoms_Å": "Si 0.000 0.000 0.000; C 1.801 -0.062 0.433; H 2.218 0.946 0.357; H 1.938 -0.405 1.459; H 2.348 -0.730 -0.230; C -0.813 1.488 0.790; H -0.461 2.385 0.273; H -1.900 1.454 0.685; H -0.577 1.579 1.850; C -0.435 0.147 -1.806; H -1.477 -0.134 -1.972; H -0.317 1.190 -2.114; H 0.188 -0.497 -2.424; Cl -0.123 -2.498 -0.363; F -0.841 -0.985 1.585; H -0.688 -1.872 1.087"}}, "rates": {"method": "Transition-state theory for this one path, with no tunnelling or recrossing, for a free precursor molecule in 100 Pa of the co-reactant. It's capped where the step or its reverse would outrun the collisions of hard spheres 5 Å across. Where the two bind by over about 90 kJ/mol, most of the precursor can be held as their complex, and reacts more slowly than this. It's the forward rate alone, in the high-pressure limit, so a small molecule at a reactor's pressure can be far slower, and a surface far faster. The rates aren't checked against measurements, and an error of 10 kJ/mol changes one 8-fold at 300 °C. The methods share their entropies, whose error can be tenfold too, and isn't in the spread.", "200 °C": {"log10_of_the_rate_per_s": {"ωB97M-V": -8.8, "PBE0-D3(BJ)": -8.8, "r²SCAN-D4": -7.7, "ωB97M(2)": -9.8, "CCSD(T)": -10.3}, "spread_across_methods_in_powers_of_ten": 2.6, "in_ωB97M-V": {"set_by": "the saddle", "ΔH_kJ_per_mol": 104, "log10_of_the_prefactor_of_exp(−ΔH/RT)_per_s": 2.7}}, "300 °C": {"log10_of_the_rate_per_s": {"ωB97M-V": -6.7, "PBE0-D3(BJ)": -6.7, "r²SCAN-D4": -5.9, "ωB97M(2)": -7.6, "CCSD(T)": -8.0}, "spread_across_methods_in_powers_of_ten": 2.1, "in_ωB97M-V": {"set_by": "the saddle", "ΔH_kJ_per_mol": 104, "log10_of_the_prefactor_of_exp(−ΔH/RT)_per_s": 2.7}}, "400 °C": {"log10_of_the_rate_per_s": {"ωB97M-V": -5.3, "PBE0-D3(BJ)": -5.3, "r²SCAN-D4": -4.6, "ωB97M(2)": -6.0, "CCSD(T)": -6.4}, "spread_across_methods_in_powers_of_ten": 1.8, "in_ωB97M-V": {"set_by": "the saddle", "ΔH_kJ_per_mol": 104, "log10_of_the_prefactor_of_exp(−ΔH/RT)_per_s": 2.8}}}, "species": [{"species": "SiMe3Cl", "name": "chlorotrimethylsilane", "formula": "C3H9ClSi", "spin": "singlet", "starts_relaxed": {"by the learned potential": 16, "by DFT, until clearly higher": 1}, "in_PBE0-D3(BJ)": {"bonds_to_the_centre": [{"ligand": "Me", "count": 3, "distances_Å": {"Si–C": 1.862}, "bond_order": 0.89, "relaxed_force_constant_N_per_m": 295, "ligand's_intrinsic_charge_e": -0.28}, {"ligand": "Cl", "count": 1, "distances_Å": {"Si–Cl": 2.082}, "bond_order": 0.85, "relaxed_force_constant_N_per_m": 248, "ligand's_intrinsic_charge_e": -0.37}], "angles_degrees": {"C–Si–C": [112], "C–Si–Cl": [107]}, "centre's_charge_e": {"intrinsic": 1.21, "Bader": 2.86}, "dipole_moment_D": 2.26, "highest_filled_level_eV": -8.34, "orbital_gap_eV": 8.03, "zero_point_energy_kJ_per_mol": 295.1, "entropy_at_298_K_J_per_mol_K": 362, "strongest_harmonic_infrared_bands_[cm⁻¹,km/mol]": [[482, 52], [641, 30], [770, 38], [866, 319], [1277, 99]], "atoms_Å": "Si 0.000 0.000 0.000; C 1.773 -0.125 0.554; H 2.286 0.829 0.408; H 1.833 -0.386 1.612; H 2.305 -0.889 -0.016; C -0.949 1.240 1.014; H -0.528 2.240 0.884; H -1.997 1.269 0.712; H -0.908 0.988 2.075; C -0.125 0.365 -1.821; H -1.167 0.388 -2.143; H 0.324 1.336 -2.047; H 0.395 -0.395 -2.407; Cl -0.879 -1.860 0.319"}}, {"species": "HF", "name": "hydrogen fluoride", "formula": "HF", "smiles": "F", "spin": "singlet"}, {"species": "SiMe3F", "name": "fluorotrimethylsilane", "formula": "C3H9FSi", "spin": "singlet", "starts_relaxed": {"by the learned potential": 16, "by DFT, until clearly higher": 1}, "in_PBE0-D3(BJ)": {"bonds_to_the_centre": [{"ligand": "Me", "count": 3, "distances_Å": {"Si–C": 1.86}, "bond_order": 0.87, "relaxed_force_constant_N_per_m": 297, "ligand's_intrinsic_charge_e": -0.3}, {"ligand": "F", "count": 1, "distances_Å": {"Si–F": 1.615}, "bond_order": 0.65, "relaxed_force_constant_N_per_m": 473, "ligand's_intrinsic_charge_e": -0.57}], "angles_degrees": {"C–Si–C": [112], "C–Si–F": [107]}, "centre's_charge_e": {"intrinsic": 1.48, "Bader": 2.98}, "dipole_moment_D": 1.84, "highest_filled_level_eV": -8.59, "orbital_gap_eV": 8.31, "zero_point_energy_kJ_per_mol": 297.4, "entropy_at_298_K_J_per_mol_K": 352, "strongest_harmonic_infrared_bands_[cm⁻¹,km/mol]": [[767, 56], [867, 258], [913, 175], [1279, 124], [3134, 46]], "atoms_Å": "Si 0.000 0.000 0.000; C 0.758 -0.578 -1.597; H 1.051 0.270 -2.221; H 0.049 -1.184 -2.166; H 1.647 -1.185 -1.412; C -0.429 -1.427 1.113; H 0.450 -2.041 1.320; H -0.827 -1.074 2.066; H -1.184 -2.067 0.650; C -1.467 1.104 -0.296; H -1.873 1.477 0.646; H -2.263 0.562 -0.813; H -1.193 1.964 -0.910; F 1.115 0.883 0.765"}}, {"species": "HCl", "name": "hydrogen chloride", "formula": "HCl", "smiles": "Cl", "spin": "singlet"}], "run_times": ["search over shapes, conformers and spins, with the learned potential OrbMol-v2, 4 runs (2 to 14 atoms): 9 to 17 s each on 4 vCPUs (AMD EPYC).", "PBE0-D3(BJ) relaxations and vibrations, in the DFT code, 4 runs (2 to 14 atoms): 4 to 35 s each on 4 vCPUs (AMD EPYC).", "single points in four functionals, with PBE0's charges and bond orders, in the DFT code, 4 runs (2 to 14 atoms): 8 to 53 s each on 4 vCPUs (AMD EPYC).", "CCSD(T) in a triple-zeta basis, and MP2 in a quadruple-zeta one, in the DFT code, 3 runs (14 to 16 atoms): 22 to 57 s each on 16 vCPUs (AMD EPYC).", "CCSD(T) in a triple-zeta basis, and MP2 in a quadruple-zeta one, in the DFT code, 2 runs (2 atoms): 3 s each on 4 vCPUs (AMD EPYC).", "search for the saddle point, with the learned potential OrbMol-v2 (16 atoms): 102 s on 4 vCPUs (AMD EPYC).", "PBE0-D3(BJ) saddle search and vibrations, in the DFT code (16 atoms): 35 s on 8 vCPUs (AMD EPYC).", "single points in four functionals, with PBE0's charges and bond orders, in the DFT code (16 atoms): 36 s on 8 vCPUs (AMD EPYC)."]}